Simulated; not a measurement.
{"material": "amorphous In₀.₆Si₀.₄O₁.₄₆N₀.₁₆ on 4H-SiC", "family": "amorphous insulators on GaN and silicon carbide", "design": {"channel": "4H-SiC", "host": "In", "guest": "Si", "share": 0.4, "nitrogen": 0.1}, "what": "one cell of amorphous In₀.₆Si₀.₄O₁.₄₆N₀.₁₆", "formula": "In27N7O66Si18", "method": "Quenched from the melt with the learned potential PET-MAD, which also gave the vibrations, and relaxed with its cell in r²SCAN (our DFT code). The gap with vibrations is from one snapshot, so its difference from the gap at rest is noisy. A gap is at Γ. It passes over one filled level for every 20 anions, and up to as many empty ones that are spread over fewer than ten atoms. The optical permittivity is from r²SCAN in VASP.", "check_against_measurements": {"summary": "Barriers for holes were compared with 18 photoemission values from three groups, mostly of simple oxides on GaN. A change of insulator within one group's values was 0.63 eV off, against 1.03 eV for predicting no change, but among the metal oxides alone it was hardly better than predicting no change. Barriers for electrons failed the same check (1.6 eV off, no better than no change), and oxynitrides, the interface's own dipole and the other properties are unchecked.", "properties": {"barrier for holes": {"bar": "missed, with an error in a change of 0.63 eV, where 0.5 was allowed and predicting no change gives 1.03", "least_change_taken_as_resolved": "0.65 eV"}}, "failed": {"barrier for electrons": "an error in a change of 1.63 eV, against a bar of 0.50 and 1.60 for predicting no change"}}, "caveats": ["By our own rule, a cell is partly crystallised if its cations' strongest Bragg peak is over half a perfect crystal's. Glassy ones have 0.15 to 0.4 of it, and some lie between.", "The hybrid's gaps of these glasses can miss those of real films by about 2 eV either way. Silica's is 9.9 eV against a measured 8.9 (Afanas'ev and Stesmans, 2000), and MgO's barriers on GaN are 2.3 eV for holes and 0.1 for electrons, against a measured 1.2 and 2.8 (Supardan and colleagues, 2019)."], "caution": "Some of these results are doubtful; see the notes after them.", "quench_ps": 14.1, "partly_crystallised": false, "density_g_cm3": 4.79, "optical_permittivity_zz": 7.348, "gap_ev": {"r2scan": 3.271, "hse06": 4.134, "dielectric_dependent_pbe0": 3.868, "dielectric_dependent_pbe0_with_vibrations": 3.448}, "cations": {"In": {"anions_around": 4.963, "median_bond_angstrom": 2.178}, "Si": {"anions_around": 4.0, "median_bond_angstrom": 1.634}}, "largest_force_left_ev_angstrom": 0.168, "structure_from_learned_potential": {"lattice_angstrom": [[11.783, 0.0, 0.0], [0.0, 11.783, 0.0], [0.0, 0.0, 11.783]], "sites_fractional": [["O", 0.8095, 0.8572, 0.1251], ["O", 0.8216, 0.9585, 0.557], ["N", 0.206, 0.024, 0.7754], ["O", 0.429, 0.9622, 0.8563], ["O", 0.9793, 0.1121, 0.552], ["O", 0.6017, 0.3148, 0.1061], ["O", 0.963, 0.986, 0.7363], ["Si", 0.8485, 0.4363, 0.6366], ["O", 0.4873, 0.0593, 0.6193], ["O", 0.0399, 0.8925, 0.5585], ["O", 0.6373, 0.9239, 0.4432], ["N", 0.4477, 0.0292, 0.2563], ["O", 0.1986, 0.774, 0.4672], ["O", 0.6457, 0.6217, 0.1308], ["In", 0.2075, 0.6481, 0.2101], ["O", 0.9545, 0.1426, 0.9834], ["Si", 0.5391, 0.6627, 0.0561], ["In", 0.2267, 0.2532, 0.9882], ["O", 0.1016, 0.5113, 0.8903], ["Si", 0.6132, 0.2675, 0.9802], ["O", 0.2459, 0.8293, 0.2112], ["Si", 0.4075, 0.5375, 0.3619], ["Si", 0.4245, 0.3197, 0.8081], ["In", 0.1171, 0.3934, 0.7348], ["Si", 0.9471, 0.9894, 0.599], ["O", 0.4806, 0.779, 0.0949], ["In", 0.1121, 0.8754, 0.7448], ["O", 0.9607, 0.4805, 0.7041], ["O", 0.6308, 0.2122, 0.4276], ["In", 0.414, 0.8346, 0.2462], ["In", 0.8057, 0.6935, 0.0753], ["In", 0.9918, 0.6364, 0.7969], ["O", 0.8743, 0.3304, 0.5528], ["O", 0.1357, 0.2528, 0.8324], ["Si", 0.3025, 0.8583, 0.5057], ["Si", 0.1585, 0.8022, 0.9879], ["In", 0.0438, 0.145, 0.2534], ["O", 0.8847, 0.2383, 0.1686], ["N", 0.0996, 0.2597, 0.1161], ["O", 0.0931, 0.2952, 0.5709], ["Si", 0.1135, 0.8932, 0.2108], ["O", 0.6034, 0.8887, 0.7343], ["In", 0.1617, 0.3935, 0.2223], ["N", 0.5953, 0.7021, 0.9183], ["O", 0.6552, 0.1938, 0.7189], ["In", 0.6083, 0.0677, 0.3325], ["O", 0.9562, 0.2422, 0.3792], ["O", 0.0714, 0.7768, 0.884], ["O", 0.0566, 0.7687, 0.2481], ["Si", 0.2956, 0.9913, 0.8855], ["In", 0.7958, 0.3098, 0.3049], ["In", 0.5208, 0.8893, 0.5707], ["In", 0.9773, 0.628, 0.3176], ["O", 0.9122, 0.5988, 0.9598], ["O", 0.1248, 0.5338, 0.3293], ["O", 0.8823, 0.2223, 0.751], ["O", 0.6304, 0.6384, 0.6645], ["Si", 0.6978, 0.6285, 0.5411], ["O", 0.5681, 0.1337, 0.9684], ["O", 0.1249, 0.7119, 0.661], ["In", 0.4403, 0.1041, 0.0944], ["In", 0.0121, 0.131, 0.8244], ["O", 0.4153, 0.5634, 0.4954], ["O", 0.2643, 0.9932, 0.5039], ["O", 0.9822, 0.6815, 0.4819], ["O", 0.4036, 0.1866, 0.7863], ["In", 0.4471, 0.4104, 0.1391], ["In", 0.443, 0.7887, 0.8098], ["O", 0.3144, 0.379, 0.8673], ["O", 0.7473, 0.3974, 0.7255], ["O", 0.3559, 0.2197, 0.5222], ["O", 0.1906, 0.239, 0.3456], ["O", 0.3184, 0.4303, 0.3433], ["Si", 0.7594, 0.267, 0.7797], ["O", 0.7449, 0.7609, 0.545], ["In", 0.5389, 0.5306, 0.771], ["O", 0.3644, 0.2602, 0.1033], ["Si", 0.8417, 0.9318, 0.233], ["O", 0.9751, 0.9741, 0.2309], ["O", 0.0528, 0.5228, 0.1222], ["Si", 0.7639, 0.8725, 0.4657], ["O", 0.2672, 0.8596, 0.9219], ["O", 0.2925, 0.0788, 0.9905], ["O", 0.7341, 0.2718, 0.9158], ["Si", 0.9773, 0.2454, 0.5153], ["O", 0.1676, 0.0142, 0.2674], ["In", 0.7438, 0.7832, 0.7459], ["O", 0.7603, 0.0409, 0.2559], ["O", 0.5291, 0.3461, 0.8974], ["In", 0.3114, 0.6257, 0.6251], ["O", 0.2258, 0.4699, 0.6219], ["In", 0.6884, 0.5215, 0.2826], ["O", 0.7979, 0.5365, 0.5585], ["O", 0.8316, 0.8511, 0.351], ["N", 0.3613, 0.814, 0.6334], ["N", 0.7, 0.7305, 0.9163], ["O", 0.1006, 0.8945, 0.069], ["O", 0.906, 0.7586, 0.7167], ["O", 0.8377, 0.6028, 0.2271], ["In", 0.5361, 0.2335, 0.5711], ["In", 0.5559, 0.0656, 0.7924], ["Si", 0.0033, 0.4997, 0.9995], ["In", 0.3014, 0.0992, 0.3543], ["O", 0.2081, 0.6838, 0.0333], ["In", 0.2906, 0.5485, 0.9455], ["O", 0.4628, 0.5534, 0.0243], ["N", 0.3795, 0.6184, 0.7976], ["Si", 0.0768, 0.7572, 0.5353], ["O", 0.2779, 0.4764, 0.1125], ["O", 0.4758, 0.376, 0.6898], ["O", 0.3718, 0.6484, 0.2855], ["Si", 0.9634, 0.2566, 0.0575], ["In", 0.3077, 0.0986, 0.6472], ["O", 0.944, 0.3754, 0.986], ["O", 0.4125, 0.8517, 0.4219], ["In", 0.242, 0.3567, 0.4829], ["O", 0.5143, 0.4776, 0.2895], ["O", 0.6381, 0.6149, 0.4231]]}, "structure_after_r2scan": {"lattice_angstrom": [[12.544, 0.222, 0.172], [0.222, 11.248, -0.231], [0.172, -0.231, 11.707]], "sites_fractional": [["O", 0.8095, 0.8901, 0.1197], ["O", 0.8264, 0.9894, 0.5414], ["N", 0.2167, 0.0185, 0.8238], ["O", 0.4316, 0.9436, 0.8806], ["O", 0.9923, 0.1161, 0.5039], ["O", 0.596, 0.3176, 0.1085], ["O", 0.9866, 0.0048, 0.6905], ["Si", 0.8362, 0.4335, 0.6232], ["O", 0.4442, 0.0607, 0.637], ["O", 0.0135, 0.872, 0.5021], ["O", 0.6301, 0.9461, 0.4608], ["N", 0.452, 0.0358, 0.2643], ["O", 0.2038, 0.7535, 0.4771], ["O", 0.6763, 0.6068, 0.1293], ["In", 0.2609, 0.6226, 0.2868], ["O", 0.9975, 0.1354, 0.9335], ["Si", 0.5684, 0.6675, 0.0827], ["In", 0.1832, 0.1748, 0.9345], ["O", 0.0782, 0.517, 0.8632], ["Si", 0.5911, 0.2755, 0.9775], ["O", 0.2928, 0.7939, 0.21], ["Si", 0.4584, 0.5402, 0.4038], ["Si", 0.3944, 0.3275, 0.8322], ["In", 0.1016, 0.4146, 0.7058], ["Si", 0.9551, 0.9919, 0.5559], ["O", 0.534, 0.7906, 0.1459], ["In", 0.1119, 0.8964, 0.7467], ["O", 0.9322, 0.4734, 0.7037], ["O", 0.5798, 0.2375, 0.4362], ["In", 0.435, 0.8432, 0.2797], ["In", 0.816, 0.7091, 0.0921], ["In", 0.9803, 0.6579, 0.7995], ["O", 0.8669, 0.3182, 0.5397], ["O", 0.1305, 0.2393, 0.7576], ["Si", 0.2822, 0.8528, 0.536], ["Si", 0.1615, 0.7789, 0.9841], ["In", 0.0657, 0.1304, 0.2408], ["O", 0.8848, 0.2203, 0.1178], ["N", 0.1041, 0.2356, 0.0901], ["O", 0.0729, 0.3263, 0.5339], ["Si", 0.1707, 0.8533, 0.2185], ["O", 0.5901, 0.8948, 0.7296], ["In", 0.1962, 0.3665, 0.1723], ["N", 0.6071, 0.7255, 0.945], ["O", 0.611, 0.201, 0.7132], ["In", 0.5975, 0.0876, 0.3374], ["O", 0.9613, 0.2619, 0.3412], ["O", 0.0733, 0.7936, 0.8867], ["O", 0.1107, 0.7395, 0.2693], ["Si", 0.3054, 0.9603, 0.9161], ["In", 0.8019, 0.2796, 0.261], ["In", 0.5027, 0.8937, 0.568], ["In", 0.0107, 0.5907, 0.2851], ["O", 0.918, 0.6092, 0.9723], ["O", 0.1491, 0.4839, 0.3191], ["O", 0.8224, 0.1917, 0.7328], ["O", 0.6448, 0.6524, 0.6588], ["Si", 0.7103, 0.6458, 0.5331], ["O", 0.5552, 0.1349, 0.9698], ["O", 0.0924, 0.7274, 0.6598], ["In", 0.4349, 0.1126, 0.1032], ["In", 0.9741, 0.1738, 0.7696], ["O", 0.4754, 0.5341, 0.5415], ["O", 0.2044, 0.9593, 0.5934], ["O", 0.0158, 0.635, 0.4619], ["O", 0.369, 0.1871, 0.8234], ["In", 0.457, 0.4159, 0.1683], ["In", 0.4711, 0.7748, 0.8099], ["O", 0.2897, 0.3969, 0.8872], ["O", 0.7244, 0.3983, 0.6987], ["O", 0.3125, 0.21, 0.5205], ["O", 0.1966, 0.2312, 0.3182], ["O", 0.3504, 0.4643, 0.3791], ["Si", 0.7152, 0.2656, 0.7612], ["O", 0.7602, 0.7789, 0.5404], ["In", 0.5505, 0.5048, 0.7061], ["O", 0.3591, 0.2743, 0.1415], ["Si", 0.8336, 0.969, 0.2333], ["O", 0.9536, 0.0059, 0.2479], ["O", 0.0531, 0.4944, 0.1119], ["Si", 0.7562, 0.8986, 0.4664], ["O", 0.2779, 0.8217, 0.9319], ["O", 0.2974, 0.0491, 0.029], ["O", 0.6978, 0.292, 0.8988], ["Si", 0.975, 0.2574, 0.4779], ["O", 0.1762, 0.9842, 0.2844], ["In", 0.7341, 0.8021, 0.7501], ["O", 0.7503, 0.0906, 0.2607], ["O", 0.4956, 0.3517, 0.9148], ["In", 0.3299, 0.6064, 0.6441], ["O", 0.2219, 0.4804, 0.6066], ["In", 0.7155, 0.5138, 0.2828], ["O", 0.7993, 0.5395, 0.5427], ["O", 0.8018, 0.8802, 0.3387], ["N", 0.3708, 0.7897, 0.6288], ["N", 0.7025, 0.7443, 0.9289], ["O", 0.1273, 0.872, 0.0899], ["O", 0.8889, 0.7867, 0.7393], ["O", 0.8574, 0.6136, 0.2384], ["In", 0.4817, 0.231, 0.5711], ["In", 0.5236, 0.0703, 0.7982], ["Si", 0.0067, 0.4984, 0.985], ["In", 0.3049, 0.0934, 0.3619], ["O", 0.1887, 0.6467, 0.0155], ["In", 0.3304, 0.5618, 0.966], ["O", 0.4819, 0.57, 0.0563], ["N", 0.4191, 0.6007, 0.8023], ["Si", 0.0737, 0.7416, 0.5211], ["O", 0.3046, 0.5047, 0.1435], ["O", 0.4372, 0.3621, 0.7024], ["O", 0.4155, 0.6729, 0.3633], ["Si", 0.9776, 0.2447, 0.0299], ["In", 0.2708, 0.1153, 0.6743], ["O", 0.959, 0.3654, 0.9571], ["O", 0.3586, 0.9192, 0.4414], ["In", 0.2197, 0.3709, 0.4507], ["O", 0.5421, 0.4793, 0.3067], ["O", 0.6517, 0.6319, 0.416]]}, "notes_on_the_results": {"known_limit": "Against 12 measured cases on GaN and SiC, ten of this method's conduction edges were within about 0.8 eV, as often high as low. MgO's was about 3 eV too low, and that of an oxide of Al and Ti 1.5 eV too high. So a change in the barrier for electrons between insulators was no better than predicting none. "}, "run_times": ["r²SCAN and HSE06 on the channel's crystal in our DFT code (8 atoms): 8 s on 16 vCPUs (Intel Xeon).", "melt, quench and vibrations of the glass with PET-MAD, 6 runs (118 atoms): 2,722 to 3,165 s each on 4 vCPUs (AMD EPYC).", "r²SCAN relaxation of the glass in our DFT code, 6 runs (118 atoms): 154 to 590 s each on 16 vCPUs (AMD EPYC, Intel Xeon).", "levels of the glass in our DFT code, once with HSE06 and twice with dielectric-dependent PBE0, 6 runs (118 atoms): 252 to 727 s each on 16 vCPUs (AMD EPYC).", "melt and quench of the insulator on the channel with PET-MAD, 10 runs (292 atoms): 660 to 3,371 s each on 16 vCPUs (AMD EPYC, Intel Xeon).", "r²SCAN relaxation of the stack in our DFT code, 10 runs (388 atoms): 188 to 518 s each on 16 vCPUs (AMD EPYC, Intel Xeon)."]}